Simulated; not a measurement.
{"material": "monolayer GaS on Nb(110)", "family": "contacts to monolayer semiconductors", "design": {"channel": "GaS", "contact": "Nb", "face": null}, "system": "monolayer GaS on Nb(110)", "channel": "GaS", "contact": "Nb", "contact_structure": "bcc", "contact_face": "(110)", "method": "One unstrained sheet on a slab of the contact, relaxed in r²SCAN+rVV10 by our DFT code, with 0.1 eV of Gaussian smearing, from a structure that the learned potential PET-MAD had chosen and relaxed. The free sheet's HSE06 band edges, with spin–orbit shifts from r²SCAN in VASP, are placed by the electrostatic potential at the sheet's innermost atoms. The values are the cells' weighted mean.", "check_against_measurements": {"summary": "Against published spectra of 18 monolayers on clean conductors (such as those of Bruix et al.), hole barriers were 0.20 eV off (root mean square, and 0.64 at worst), and the change from one channel to another 0.13 eV off, while three monolayer transistors' electron barriers (Xing et al. and Liu et al.) were 0.16 to 0.63 eV under the calculated ones. The change from one contact to another is much less sure: in those spectra it was 0.23 eV off, no better than predicting no change (0.20), and in devices, mostly of thicker flakes that were calculated as one sheet, it was 0.34 eV off against 0.42, a gain that rests on one laboratory's series, with only 5 of 14 large calculated changes measured at half their size or more. One more measured contact gave no result, as its relaxation didn't settle. A later comparison, with one spectrum each of MoSSe, WSSe, PtTe₂, phosphorene, arsenene and PbI₂ (such as that of Sakano et al.), was worse: their hole barriers were 0.38 eV off (0.73 for phosphorene), and a change of channel 0.41 eV, against 0.73 for predicting none. Beyond those, only the dichalcogenides of Mo and W, PtSe₂, InSe and GaSe were compared. The other properties, the metallic compounds and most of the other contacts weren't.", "properties": {"electron barrier": {"bar": "missed, with an error of 0.23 eV in a change of contact in spectra, against 0.20 for predicting no change, though it met the bar in devices and, over all the spectra, for a change of channel", "least_change_taken_as_resolved": "0.45 eV"}, "hole barrier": {"bar": "missed, with an error of 0.23 eV in a change of contact in spectra, against 0.20 for predicting no change, though it met the bar in devices and, over all the spectra, for a change of channel", "least_change_taken_as_resolved": "0.45 eV"}}, "failed": {"a barrier's change between two contacts, against spectra": "an error in a change of 0.23 eV, against a bar of 0.40 and 0.20 for predicting no change, though it beat that against devices"}}, "limits": "This is an ideal, clean and static contact to an undoped sheet, unlike a metal that is evaporated straight onto one. The free sheet's edges are moved rigidly, which leaves out the contact's screening of the gap and the mixing of their states. Barriers read from transistors can be far lower. Only pure Fe, Co and Ni have spin, and no charge density wave is looked for, though a contact's free top layer can relax into one. The sheet can shift one thin slab's work function by up to about 0.3 eV.", "caution": "Some of these results are doubtful; see the notes after them.", "definitions": "The electron barrier is the sheet's conduction edge less the Fermi level, and the hole barrier the Fermi level less its valence edge. The spacing is between the two facing planes of atoms. The work of separation parts the two without letting either relax.", "free_sheet": {"structure": "GaSe type", "lattice_A": [3.576, 3.576], "ionisation_energy_eV": 6.808, "electron_affinity_eV": 3.534}, "values": {"electron_barrier_eV": 1.607, "hole_barrier_eV": 1.667, "work_function_of_slab_underside_eV": 4.7, "vacuum_level_change_on_adding_sheet_eV": 0.41, "rigid_work_of_separation_J_per_m2": 5.616, "spacing_between_outer_planes_A": 1.797}, "cells": [{"contact_thickness": "4 planes", "contact_strains": [0.0284, -0.0356], "area_A2": 121.81, "weight": 0.5, "values": {"electron_barrier_eV": 1.577, "hole_barrier_eV": 1.698, "work_function_of_slab_underside_eV": 4.713, "vacuum_level_change_on_adding_sheet_eV": 0.367, "rigid_work_of_separation_J_per_m2": 5.373, "spacing_between_outer_planes_A": 1.824}, "largest_force_eV_per_A": 0.07, "structure_from_learned_potential": {"cell_A": [[-1.788, 9.291, 0.0], [-12.516, -3.097, 0.0], [0.0, 0.0, 28.391]], "symbols": ["Ga", "Ga", "S", "S", "Ga", "Ga", "S", "S", "Ga", "Ga", "S", "S", "Ga", "Ga", "S", "S", "Ga", "Ga", "S", "S", "Ga", "Ga", "S", "S", "Ga", "Ga", "S", "S", "Ga", "Ga", "S", "S", "Ga", "Ga", "S", "S", "Ga", "Ga", "S", "S", "Ga", "Ga", "S", "S", "Nb", "Nb", "Nb", "Nb", "Nb", "Nb", "Nb", "Nb", "Nb", "Nb", "Nb", "Nb", "Nb", "Nb", "Nb", "Nb", "Nb", "Nb", "Nb", "Nb", "Nb", "Nb", "Nb", "Nb", "Nb", "Nb", "Nb", "Nb", "Nb", "Nb", "Nb", "Nb", "Nb", "Nb", "Nb", "Nb", "Nb", "Nb", "Nb", "Nb", "Nb", "Nb", "Nb", "Nb", "Nb", "Nb", "Nb", "Nb", "Nb", "Nb", "Nb", "Nb", "Nb", "Nb", "Nb", "Nb", "Nb", "Nb", "Nb", "Nb", "Nb", "Nb", "Nb", "Nb"], "positions_A": [[-24.382, 7.529, 20.061], [-23.752, 6.646, 17.908], [-24.385, 9.773, 20.692], [-24.699, 10.106, 15.99], [-26.258, 10.752, 19.796], [-26.451, 10.825, 17.316], [-26.264, 12.73, 20.958], [-27.005, 12.669, 15.88], [-20.906, 7.666, 20.374], [-21.121, 7.281, 17.999], [-20.94, 9.825, 21.153], [-21.291, 8.874, 16.346], [-22.491, 10.836, 19.611], [-22.238, 11.021, 16.868], [-22.586, 12.68, 21.133], [-23.902, 13.526, 15.649], [-24.363, 13.771, 20.141], [-23.725, 14.183, 17.829], [-24.477, 15.814, 21.358], [-26.023, 16.23, 15.691], [-17.361, 7.75, 20.171], [-18.441, 7.641, 17.973], [-17.192, 9.806, 21.206], [-18.085, 8.3, 15.728], [-19.079, 10.737, 20.092], [-18.328, 10.199, 17.818], [-19.033, 12.816, 21.169], [-18.78, 11.631, 15.952], [-20.838, 13.911, 20.189], [-21.21, 14.629, 17.876], [-20.845, 15.954, 21.391], [-20.763, 14.156, 15.641], [-13.781, 7.667, 19.938], [-13.171, 8.162, 17.585], [-13.658, 9.664, 21.222], [-14.878, 9.078, 16.047], [-15.329, 10.642, 19.993], [-15.894, 10.499, 17.63], [-15.452, 12.804, 20.911], [-15.486, 12.438, 16.168], [-17.341, 13.754, 19.918], [-17.571, 13.232, 17.412], [-17.317, 15.83, 20.976], [-17.69, 14.974, 15.79], [0.016, -0.043, 13.981], [-0.872, 4.653, 14.046], [-1.95, 1.913, 14.136], [-3.126, -0.744, 13.89], [-2.907, 6.596, 14.201], [-3.991, 3.893, 13.976], [-5.184, 1.162, 13.996], [-6.27, -1.516, 13.873], [-6.071, 5.852, 14.106], [-7.172, 3.106, 14.015], [-8.257, 0.364, 13.988], [-9.451, -2.311, 13.922], [-9.155, 5.132, 14.157], [-10.283, 2.414, 13.939], [-11.431, -0.359, 14.075], [-12.287, 4.252, 14.162], [-12.739, 6.581, 11.642], [-11.845, 1.936, 11.642], [-0.447, 2.323, 11.642], [-1.564, -0.387, 11.642], [-1.341, 6.968, 11.642], [-2.458, 4.258, 11.642], [-3.576, 1.548, 11.642], [-4.693, -1.161, 11.642], [-4.47, 6.194, 11.642], [-5.587, 3.484, 11.642], [-6.705, 0.774, 11.642], [-7.822, -1.936, 11.642], [-7.599, 5.42, 11.642], [-8.716, 2.71, 11.642], [-9.834, 0.0, 11.642], [-10.728, 4.645, 11.642], [-11.175, 6.968, 9.261], [-10.281, 2.323, 9.261], [-11.398, -0.387, 9.261], [-1.788, 9.29, 9.261], [-12.292, 4.258, 9.261], [-0.894, 4.645, 9.261], [-2.011, 1.936, 9.261], [-3.129, -0.774, 9.261], [-2.905, 6.581, 9.261], [-4.023, 3.871, 9.261], [-5.14, 1.161, 9.261], [-6.258, -1.548, 9.261], [-6.034, 5.807, 9.261], [-7.152, 3.097, 9.261], [-8.269, 0.387, 9.261], [-9.163, 5.032, 9.261], [-7.822, -1.936, 7.0], [-8.716, 2.71, 7.0], [-9.834, 0.0, 7.0], [-10.951, -2.71, 7.0], [-10.728, 4.645, 7.0], [-11.845, 1.936, 7.0], [-0.447, 2.323, 7.0], [-1.564, -0.387, 7.0], [-1.341, 6.968, 7.0], [-2.458, 4.258, 7.0], [-3.576, 1.548, 7.0], [-4.693, -1.161, 7.0], [-4.47, 6.194, 7.0], [-5.587, 3.484, 7.0], [-6.705, 0.774, 7.0], [-7.599, 5.42, 7.0]]}, "structure_after_dft": {"cell_A": [[-1.788, 9.291, 0.0], [-12.516, -3.097, 0.0], [0.0, 0.0, 28.391]], "symbols": ["Ga", "Ga", "S", "S", "Ga", "Ga", "S", "S", "Ga", "Ga", "S", "S", "Ga", "Ga", "S", "S", "Ga", "Ga", "S", "S", "Ga", "Ga", "S", "S", "Ga", "Ga", "S", "S", "Ga", "Ga", "S", "S", "Ga", "Ga", "S", "S", "Ga", "Ga", "S", "S", "Ga", "Ga", "S", "S", "Nb", "Nb", "Nb", "Nb", "Nb", "Nb", "Nb", "Nb", "Nb", "Nb", "Nb", "Nb", "Nb", "Nb", "Nb", "Nb", "Nb", "Nb", "Nb", "Nb", "Nb", "Nb", "Nb", "Nb", "Nb", "Nb", "Nb", "Nb", "Nb", "Nb", "Nb", "Nb", "Nb", "Nb", "Nb", "Nb", "Nb", "Nb", "Nb", "Nb", "Nb", "Nb", "Nb", "Nb", "Nb", "Nb", "Nb", "Nb", "Nb", "Nb", "Nb", "Nb", "Nb", "Nb", "Nb", "Nb", "Nb", "Nb", "Nb", "Nb", "Nb", "Nb", "Nb", "Nb"], "positions_A": [[-24.27, 7.246, 20.035], [-23.798, 6.319, 17.892], [-24.23, 9.502, 20.537], [-24.545, 10.001, 15.961], [-26.143, 10.462, 19.716], [-26.36, 10.614, 17.271], [-26.155, 12.404, 20.951], [-26.968, 12.474, 15.903], [-20.807, 7.386, 20.363], [-21.113, 7.077, 17.97], [-20.824, 9.553, 21.056], [-21.181, 7.804, 15.77], [-22.327, 10.522, 19.435], [-22.034, 10.741, 16.609], [-22.453, 12.33, 21.044], [-23.871, 13.352, 15.673], [-24.256, 13.464, 20.172], [-23.693, 13.957, 17.886], [-24.362, 15.527, 21.343], [-26.051, 16.142, 15.71], [-17.251, 7.372, 20.082], [-18.393, 7.492, 17.919], [-17.08, 9.416, 21.211], [-17.869, 7.755, 15.615], [-18.902, 10.482, 20.144], [-18.301, 9.971, 17.869], [-18.9, 12.56, 21.163], [-18.761, 11.342, 15.96], [-20.725, 13.599, 20.169], [-21.157, 14.428, 17.933], [-20.763, 15.637, 21.346], [-20.768, 13.831, 15.737], [-13.675, 7.324, 19.965], [-13.202, 7.895, 17.64], [-13.528, 9.338, 21.2], [-14.814, 8.807, 15.975], [-15.243, 10.283, 20.009], [-15.848, 10.129, 17.651], [-15.344, 12.481, 20.802], [-15.381, 12.153, 16.217], [-17.239, 13.436, 19.833], [-17.434, 12.871, 17.396], [-17.212, 15.486, 20.935], [-17.59, 14.643, 15.873], [-0.026, -0.072, 14.044], [-0.846, 4.578, 14.042], [-1.882, 1.935, 13.964], [-3.144, -0.757, 14.052], [-2.92, 6.488, 14.2], [-3.934, 3.737, 13.99], [-5.231, 1.18, 13.963], [-6.256, -1.507, 13.921], [-6.006, 5.786, 14.109], [-7.179, 3.229, 13.956], [-8.232, 0.426, 14.034], [-9.474, -2.317, 13.968], [-9.219, 5.11, 14.076], [-10.28, 2.351, 13.952], [-11.366, -0.361, 14.027], [-12.303, 4.211, 14.183], [-12.739, 6.581, 11.637], [-11.845, 1.936, 11.637], [-0.447, 2.323, 11.637], [-1.564, -0.387, 11.637], [-1.341, 6.968, 11.637], [-2.458, 4.258, 11.637], [-3.576, 1.548, 11.637], [-4.693, -1.161, 11.637], [-4.47, 6.194, 11.637], [-5.587, 3.484, 11.637], [-6.705, 0.774, 11.637], [-7.822, -1.936, 11.637], [-7.599, 5.42, 11.637], [-8.716, 2.71, 11.637], [-9.834, 0.0, 11.637], [-10.728, 4.645, 11.637], [-11.175, 6.968, 9.315], [-10.281, 2.323, 9.315], [-11.398, -0.387, 9.315], [-1.788, 9.29, 9.315], [-12.292, 4.258, 9.315], [-0.894, 4.645, 9.315], [-2.011, 1.936, 9.315], [-3.129, -0.774, 9.315], [-2.905, 6.581, 9.315], [-4.023, 3.871, 9.315], [-5.14, 1.161, 9.315], [-6.258, -1.548, 9.315], [-6.034, 5.807, 9.315], [-7.152, 3.097, 9.315], [-8.269, 0.387, 9.315], [-9.163, 5.032, 9.315], [-7.822, -1.936, 7.047], [-8.716, 2.71, 7.047], [-9.834, 0.0, 7.047], [-10.951, -2.71, 7.047], [-10.728, 4.645, 7.047], [-11.845, 1.936, 7.047], [-0.447, 2.323, 7.047], [-1.564, -0.387, 7.047], [-1.341, 6.968, 7.047], [-2.458, 4.258, 7.047], [-3.576, 1.548, 7.047], [-4.693, -1.161, 7.047], [-4.47, 6.194, 7.047], [-5.587, 3.484, 7.047], [-6.705, 0.774, 7.047], [-7.599, 5.42, 7.047]]}}, {"contact_thickness": "5 planes", "contact_strains": [0.0284, -0.0356], "area_A2": 121.81, "weight": 0.5, "values": {"electron_barrier_eV": 1.637, "hole_barrier_eV": 1.637, "work_function_of_slab_underside_eV": 4.687, "vacuum_level_change_on_adding_sheet_eV": 0.453, "rigid_work_of_separation_J_per_m2": 5.858, "spacing_between_outer_planes_A": 1.769}, "largest_force_eV_per_A": 0.022, "structure_from_learned_potential": {"cell_A": [[-1.788, 9.291, 0.0], [-12.516, -3.097, 0.0], [0.0, 0.0, 30.616]], "symbols": ["Ga", "Ga", "S", "S", "Ga", "Ga", "S", "S", "Ga", "Ga", "S", "S", "Ga", "Ga", "S", "S", "Ga", "Ga", "S", "S", "Ga", "Ga", "S", "S", "Ga", "Ga", "S", "S", "Ga", "Ga", "S", "S", "Ga", "Ga", "S", "S", "Ga", "Ga", "S", "S", "Ga", "Ga", "S", "S", "Nb", "Nb", "Nb", "Nb", "Nb", "Nb", "Nb", "Nb", "Nb", "Nb", "Nb", "Nb", "Nb", "Nb", "Nb", "Nb", "Nb", "Nb", "Nb", "Nb", "Nb", "Nb", "Nb", "Nb", "Nb", "Nb", "Nb", "Nb", "Nb", "Nb", "Nb", "Nb", "Nb", "Nb", "Nb", "Nb", "Nb", "Nb", "Nb", "Nb", "Nb", "Nb", "Nb", "Nb", "Nb", "Nb", "Nb", "Nb", "Nb", "Nb", "Nb", "Nb", "Nb", "Nb", "Nb", "Nb", "Nb", "Nb", "Nb", "Nb", "Nb", "Nb", "Nb", "Nb", "Nb", "Nb", "Nb", "Nb", "Nb", "Nb", "Nb", "Nb", "Nb", "Nb", "Nb", "Nb", "Nb", "Nb", "Nb", "Nb"], "positions_A": [[-19.513, 3.448, 22.176], [-19.116, 4.136, 19.716], [-19.578, 5.439, 23.524], [-21.02, 6.846, 17.917], [-21.395, 6.466, 22.553], [-21.242, 7.115, 20.2], [-21.415, 8.574, 23.616], [-23.236, 9.612, 18.029], [-16.084, 3.332, 22.146], [-16.77, 3.236, 19.683], [-15.989, 5.421, 23.266], [-15.807, 5.014, 18.282], [-17.847, 6.578, 22.419], [-18.778, 6.611, 20.169], [-17.786, 8.604, 23.59], [-17.856, 7.696, 18.173], [-19.6, 9.696, 22.608], [-20.246, 9.413, 20.297], [-19.589, 11.788, 23.529], [-20.072, 10.279, 18.147], [-12.281, 3.188, 22.062], [-13.21, 3.448, 19.706], [-12.417, 5.398, 23.032], [-12.222, 5.638, 18.369], [-14.276, 6.402, 22.117], [-14.233, 6.031, 19.686], [-14.294, 8.461, 23.158], [-14.686, 8.145, 18.332], [-16.157, 9.49, 22.214], [-16.457, 9.094, 19.689], [-16.018, 11.595, 23.145], [-16.946, 11.052, 18.384], [-8.923, 3.4, 22.506], [-8.474, 2.917, 20.206], [-8.888, 5.571, 23.273], [-8.541, 6.576, 18.453], [-10.63, 6.568, 22.139], [-10.533, 6.974, 19.642], [-10.752, 8.496, 23.416], [-11.372, 8.776, 18.26], [-12.478, 9.6, 22.257], [-11.926, 10.388, 19.985], [-12.49, 11.588, 23.539], [-13.6, 11.33, 18.199], [0.035, -0.028, 16.534], [-0.958, 4.638, 16.4], [-1.928, 1.897, 16.307], [-3.101, -0.721, 16.432], [-2.924, 6.538, 16.342], [-4.016, 3.82, 16.483], [-5.094, 1.162, 16.236], [-6.234, -1.449, 16.374], [-6.021, 5.88, 16.41], [-7.139, 3.057, 16.394], [-8.379, 0.364, 16.253], [-9.462, -2.338, 16.354], [-9.12, 5.175, 16.343], [-10.269, 2.375, 16.299], [-11.414, -0.328, 16.484], [-12.302, 4.17, 16.323], [-12.739, 6.581, 14.005], [-11.845, 1.936, 14.005], [-0.447, 2.323, 14.005], [-1.564, -0.387, 14.005], [-1.341, 6.968, 14.005], [-2.458, 4.258, 14.005], [-3.576, 1.548, 14.005], [-4.693, -1.161, 14.005], [-4.47, 6.194, 14.005], [-5.587, 3.484, 14.005], [-6.705, 0.774, 14.005], [-7.822, -1.936, 14.005], [-7.599, 5.42, 14.005], [-8.716, 2.71, 14.005], [-9.834, 0.0, 14.005], [-10.728, 4.645, 14.005], [-11.175, 6.968, 11.631], [-10.281, 2.323, 11.631], [-11.398, -0.387, 11.631], [-1.788, 9.29, 11.631], [-12.292, 4.258, 11.631], [-0.894, 4.645, 11.631], [-2.011, 1.936, 11.631], [-3.129, -0.774, 11.631], [-2.905, 6.581, 11.631], [-4.023, 3.871, 11.631], [-5.14, 1.161, 11.631], [-6.258, -1.548, 11.631], [-6.034, 5.807, 11.631], [-7.152, 3.097, 11.631], [-8.269, 0.387, 11.631], [-9.163, 5.032, 11.631], [-7.822, -1.936, 9.249], [-8.716, 2.71, 9.249], [-9.834, 0.0, 9.249], [-10.951, -2.71, 9.249], [-10.728, 4.645, 9.249], [-11.845, 1.936, 9.249], [-0.447, 2.323, 9.249], [-1.564, -0.387, 9.249], [-1.341, 6.968, 9.249], [-2.458, 4.258, 9.249], [-3.576, 1.548, 9.249], [-4.693, -1.161, 9.249], [-4.47, 6.194, 9.249], [-5.587, 3.484, 9.249], [-6.705, 0.774, 9.249], [-7.599, 5.42, 9.249], [-8.046, 7.742, 7.0], [-7.152, 3.097, 7.0], [-8.269, 0.387, 7.0], [-11.175, 6.968, 7.0], [-9.163, 5.032, 7.0], [-10.281, 2.323, 7.0], [-11.398, -0.387, 7.0], [-1.788, 9.29, 7.0], [-12.292, 4.258, 7.0], [-0.894, 4.645, 7.0], [-2.011, 1.936, 7.0], [-4.917, 8.516, 7.0], [-2.905, 6.581, 7.0], [-4.023, 3.871, 7.0], [-5.14, 1.161, 7.0], [-6.034, 5.807, 7.0]]}, "structure_after_dft": {"cell_A": [[-1.788, 9.291, 0.0], [-12.516, -3.097, 0.0], [0.0, 0.0, 30.616]], "symbols": ["Ga", "Ga", "S", "S", "Ga", "Ga", "S", "S", "Ga", "Ga", "S", "S", "Ga", "Ga", "S", "S", "Ga", "Ga", "S", "S", "Ga", "Ga", "S", "S", "Ga", "Ga", "S", "S", "Ga", "Ga", "S", "S", "Ga", "Ga", "S", "S", "Ga", "Ga", "S", "S", "Ga", "Ga", "S", "S", "Nb", "Nb", "Nb", "Nb", "Nb", "Nb", "Nb", "Nb", "Nb", "Nb", "Nb", "Nb", "Nb", "Nb", "Nb", "Nb", "Nb", "Nb", "Nb", "Nb", "Nb", "Nb", "Nb", "Nb", "Nb", "Nb", "Nb", "Nb", "Nb", "Nb", "Nb", "Nb", "Nb", "Nb", "Nb", "Nb", "Nb", "Nb", "Nb", "Nb", "Nb", "Nb", "Nb", "Nb", "Nb", "Nb", "Nb", "Nb", "Nb", "Nb", "Nb", "Nb", "Nb", "Nb", "Nb", "Nb", "Nb", "Nb", "Nb", "Nb", "Nb", "Nb", "Nb", "Nb", "Nb", "Nb", "Nb", "Nb", "Nb", "Nb", "Nb", "Nb", "Nb", "Nb", "Nb", "Nb", "Nb", "Nb", "Nb", "Nb"], "positions_A": [[-19.456, 3.458, 21.761], [-18.867, 4.158, 19.044], [-19.271, 5.363, 23.326], [-20.99, 6.785, 17.865], [-21.14, 6.485, 22.716], [-21.122, 6.806, 20.241], [-21.13, 8.612, 23.654], [-23.182, 9.573, 18.105], [-15.758, 3.414, 22.121], [-16.568, 3.318, 19.733], [-15.783, 5.498, 23.199], [-15.716, 5.133, 18.255], [-17.594, 6.621, 22.276], [-18.548, 6.552, 20.032], [-17.553, 8.629, 23.461], [-17.883, 7.702, 18.031], [-19.372, 9.664, 22.469], [-20.082, 9.141, 20.221], [-19.438, 11.822, 23.158], [-20.083, 10.253, 18.134], [-12.145, 3.225, 22.458], [-12.877, 3.319, 20.157], [-12.236, 5.46, 23.205], [-12.479, 5.976, 18.141], [-14.037, 6.506, 22.071], [-13.974, 5.507, 19.858], [-14.055, 8.553, 23.14], [-14.801, 8.547, 18.073], [-15.884, 9.698, 22.241], [-16.397, 9.222, 19.784], [-15.878, 11.682, 23.441], [-17.012, 11.077, 18.328], [-8.66, 3.414, 22.549], [-8.359, 2.728, 20.262], [-8.512, 5.521, 23.387], [-9.373, 6.685, 18.157], [-10.333, 6.493, 22.425], [-10.027, 7.507, 20.238], [-10.452, 8.5, 23.672], [-11.683, 9.407, 17.918], [-12.12, 9.585, 22.43], [-11.218, 9.749, 20.177], [-12.21, 11.594, 23.647], [-13.843, 11.918, 18.136], [0.001, 0.009, 16.418], [-0.924, 4.624, 16.434], [-2.012, 1.897, 16.202], [-3.149, -0.753, 16.427], [-2.92, 6.584, 16.348], [-4.004, 3.844, 16.42], [-5.123, 1.151, 16.165], [-6.205, -1.545, 16.43], [-5.994, 5.853, 16.394], [-7.154, 3.068, 16.366], [-8.284, 0.378, 16.13], [-9.371, -2.252, 16.387], [-9.169, 5.04, 16.33], [-10.289, 2.3, 16.401], [-11.466, -0.392, 16.175], [-12.286, 4.291, 16.327], [-12.739, 6.581, 13.952], [-11.845, 1.936, 13.952], [-0.447, 2.323, 13.952], [-1.564, -0.387, 13.952], [-1.341, 6.968, 13.952], [-2.458, 4.258, 13.952], [-3.576, 1.548, 13.952], [-4.693, -1.161, 13.952], [-4.47, 6.194, 13.952], [-5.587, 3.484, 13.952], [-6.705, 0.774, 13.952], [-7.822, -1.936, 13.952], [-7.599, 5.42, 13.952], [-8.716, 2.71, 13.952], [-9.834, 0.0, 13.952], [-10.728, 4.645, 13.952], [-11.175, 6.968, 11.642], [-10.281, 2.323, 11.642], [-11.398, -0.387, 11.642], [-1.788, 9.29, 11.642], [-12.292, 4.258, 11.642], [-0.894, 4.645, 11.642], [-2.011, 1.936, 11.642], [-3.129, -0.774, 11.642], [-2.905, 6.581, 11.642], [-4.023, 3.871, 11.642], [-5.14, 1.161, 11.642], [-6.258, -1.548, 11.642], [-6.034, 5.807, 11.642], [-7.152, 3.097, 11.642], [-8.269, 0.387, 11.642], [-9.163, 5.032, 11.642], [-7.822, -1.936, 9.285], [-8.716, 2.71, 9.285], [-9.834, 0.0, 9.285], [-10.951, -2.71, 9.285], [-10.728, 4.645, 9.285], [-11.845, 1.936, 9.285], [-0.447, 2.323, 9.285], [-1.564, -0.387, 9.285], [-1.341, 6.968, 9.285], [-2.458, 4.258, 9.285], [-3.576, 1.548, 9.285], [-4.693, -1.161, 9.285], [-4.47, 6.194, 9.285], [-5.587, 3.484, 9.285], [-6.705, 0.774, 9.285], [-7.599, 5.42, 9.285], [-8.046, 7.742, 7.041], [-7.152, 3.097, 7.041], [-8.269, 0.387, 7.041], [-11.175, 6.968, 7.041], [-9.163, 5.032, 7.041], [-10.281, 2.323, 7.041], [-11.398, -0.387, 7.041], [-1.788, 9.29, 7.041], [-12.292, 4.258, 7.041], [-0.894, 4.645, 7.041], [-2.011, 1.936, 7.041], [-4.917, 8.516, 7.041], [-2.905, 6.581, 7.041], [-4.023, 3.871, 7.041], [-5.14, 1.161, 7.041], [-6.034, 5.807, 7.041]]}}], "notes_on_the_results": {"notes": ["in the first cell, the atoms of the sheet's lowest plane lie from 1.59 to 2.19 Å over the contact's top plane, and the barriers are means over places that differ by up to 0.71 eV", "a bond in the sheet has changed by over 10%, so the barriers only say where the free sheet's edges would lie"]}, "run_times": ["starting structure from the learned potential PET-MAD, 2 runs (108 to 124 atoms): 144 to 193 s each on 16 vCPUs (AMD EPYC).", "r²SCAN+rVV10 relaxation in our DFT code, 3 runs (108 to 124 atoms): 958 to 1,713 s each on 60 vCPUs (AMD EPYC, Intel Xeon).", "r²SCAN+rVV10 single point in our DFT code, 2 runs (108 to 124 atoms): 123 to 146 s each on 60 vCPUs (AMD EPYC).", "r²SCAN+rVV10 single points on the whole and its two parts in our DFT code, 2 runs (108 to 124 atoms): 169 to 350 s each on 60 vCPUs (Intel Xeon)."]}